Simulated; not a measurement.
{"formula": "Y2CuGa2Ge", "space_group": "P-6m2", "property": "relaxed structure and formation energy", "method": {"name": "r²SCAN", "program": "dft", "known_error": "On alloys and other crystals with few anions or none in our tests, it missed measured formation enthalpies by 0.05 eV per atom and volumes by 1.5% on average. Its competing phases and elements may have used any of our builds. Put on one zero, their energies agreed within 0.13 meV per atom in nine of ten, but about one magnetic run in fifty ended in another state."}, "notes": ["A learned potential took the relaxation's first steps, and DFT finished it. No distortion of lower symmetry was looked for, except any that an order of spins or orbitals brings, so the crystal may be unstable against one.", "The hull is built from a list of measured and predicted phases of these elements, in the same method. Most of those were relaxed by a learned potential and then loosely by DFT, which in a few left the potential's cell as it was.", "In our tests the cohesive energies of 22 transition metals missed by 0.4 eV per atom on average, and a compound carries its elements' errors in proportion.", "The states at the Fermi level are averaged over about 0.1 eV.", "A label such as Ga1 counts that element's sites, in the structure's order.", "The formation energy is relative to hcp Y (ferromagnetic in r²SCAN, unlike the real metal; the moments lower that metal by about 40 meV per Y atom), fcc Cu, α-Ga and diamond Ge.", "Our list of phases has no other structure of this formula, so none was compared."], "structure": {"cell": {"a": 4.14, "c": 8.149}, "sites": [["Y", "2g", 0, 0, 0.2381], ["Cu", "1c", "1/3", "2/3", 0], ["Ga", "1d", "1/3", "2/3", 0.5], ["Ga", "1f", "2/3", "1/3", 0.5], ["Ge", "1e", "2/3", "1/3", 0]], "relaxed_in": "r²SCAN", "before_relaxation": {"source": "a calculated one, made by putting other elements into a structure from the Materials Project or the Crystallography Open Database and relaxing it with the learned potential PET-OMat", "space_group": "P3m1", "cell": {"a": 4.225, "c": 7.839}, "sites": [["Y", "1a", 0, 0, 0], ["Y", "1a", 0, 0, 0.4758], ["Cu", "1b", "1/3", "2/3", 0.2284], ["Ga", "1b", "1/3", "2/3", 0.7654], ["Ga", "1c", "2/3", "1/3", 0.7135], ["Ge", "1c", "2/3", "1/3", 0.2411]]}}, "values": {"formation_energy_eV_per_atom": -0.746, "energy_above_hull_meV_per_atom": 24, "cohesive_energy_eV_per_atom": 4.36, "band_gap_eV": 0.0, "states_at_fermi_level_per_eV_per_atom": 0.49, "unenhanced_sommerfeld_coefficient_mJ_per_K2_per_mol_of_atoms": 1.15, "density_g_per_cm3": 6.23, "volume_Å3_per_atom": 20.16, "magnetic_order": "none", "dimensions_of_bonding": 3, "is_polar": false, "nearest_neighbours_Å": {"Cu–Ge": 2.39, "Ga–Ga": 2.39, "Y–Ge": 3.08}, "neighbours": {"Y": "3 Ge at 3.08 Å, 3 Cu at 3.08 Å and 6 Ga at 3.20 Å", "Cu": "3 Ge at 2.39 Å and 6 Y at 3.08 Å", "Ga1": "3 Ga at 2.39 Å and 6 Y at 3.20 Å", "Ga2": "3 Ga at 2.39 Å and 6 Y at 3.20 Å", "Ge": "3 Cu at 2.39 Å and 6 Y at 3.08 Å"}, "shortest_distances_of_other_pairs_Å": {"Y–Y": 3.88}, "lowest_mixture_of_other_formulas": [{"formula": "YGa2", "space_group": "P6/mmm", "share_of_atoms": 0.5, "formation_energy_eV_per_atom": -0.773, "structure_is_from": "the Materials Project"}, {"formula": "YCuGe", "space_group": "P6_3/mmc", "share_of_atoms": 0.5, "formation_energy_eV_per_atom": -0.766, "structure_is_by_analogy": true}], "energy_above_that_mixture_meV_per_atom": 24}, "notes_on_the_results": {"notes": ["The crystal's relaxation began in space group P3m1 with 6 atoms in the primitive cell, and ended within 0.03 Å of the higher symmetry of space group P-6m2.", "No lower state came from starting with parallel or opposed spins."]}, "run_times": {"relaxation_and_ground_state": ["r²SCAN single point, 10 runs: from 6 s (6 atoms, 375 k-points, light settings) to 22 s (12 atoms, 225 k-points, spin-polarised, light settings) on 4 vCPUs, summing to 2.3 min.", "r²SCAN single point, 2 runs (12 atoms, 250 k-points, spin-polarised, light settings): 29 s each on 16 vCPUs (AMD EPYC).", "r²SCAN relaxation (6 atoms, 375 k-points, 9 steps): 26 s on 4 vCPUs (Intel Xeon 6975P-C).", "r²SCAN relaxation (6 atoms, 882 k-points, 5 steps): 17 s on 16 vCPUs (AMD EPYC).", "r²SCAN single point with band energies (6 atoms, 450 k-points, bands at 212 k-points): 17 s on 4 vCPUs (Intel Xeon 6975P-C).", "Together these used 32 vCPU-minutes."]}}